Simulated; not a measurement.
{"formula": "PtSe2", "space_group": "P-3m1", "property": "relaxed structure and ground state", "method": {"name": "r²SCANh", "program": "dft", "in_general": "The crystal is relaxed with density functional theory in a plane-wave PAW code, using r²SCANh, a hybrid of r²SCAN with a tenth of exact exchange, with spin. DFT starts from a learned potential's guess (PET-MAD or PET-OMat) where that lies near the starting structure, and from the starting structure too where the guess goes far. A few collinear magnetic orders are tried wherever a moment survives, and the relaxation keeps the starting symmetry unless such an order lowers it. All this is at 0 K, for perfectly ordered crystals, without zero-point energy, spin–orbit coupling, a Hubbard U or long-range dispersion forces. Here r²SCAN relaxes each crystal first and searches its magnetic orders. r²SCANh then relaxes it again on a coarser k-mesh, and its energy is corrected to the usual mesh by the change that r²SCAN shows between the two. That leaves an error of about 2 meV per atom in an insulator, and up to 20 in a metal. Where both functionals give a crystal no moments and a gap of over 0.15 eV, and r²SCAN shows that the coarser mesh displaces its structure, that is corrected in the same way."}, "values": {"volume_Å3_per_atom": 23.39, "density_g_per_cm3": 8.35, "formation_energy_eV_per_atom": -0.492, "band_gap_eV": 1.07, "least_direct_gap_eV": 1.39, "magnetic_order": "none"}, "structure": {"cell": {"a": 3.7, "c": 5.917}, "sites": [["Pt", "1a", 0, 0, 0], ["Se", "2d", "1/3", "2/3", 0.2211]], "relaxed_in": "r²SCANh", "starting_structure": "a measured one from the Crystallography Open Database", "before_relaxation": {"space_group": "P-3m1", "cell": {"a": 3.731, "c": 5.072}, "sites": [["Pt", "1a", 0, 0, 0], ["Se", "2d", "1/3", "2/3", 0.25]]}}, "measured": ["Measured at an unlisted temperature: a = 3.731 Å and c = 5.072 Å (Zeitschrift für Physikalische Chemie, Abteilung B: Chemie der Elementarprozesse, Aufbau der Materie 2, 349, 1929; COD 1539198). Cells that old were often given in kX units, and so may be 0.2% too short. The relaxed volume is 14.7% larger. In the measured cell, the relaxed fractional coordinates put every atom within 0.15 Å of its measured place."], "notes_on_the_results": {"notes": ["Relaxed PtSe₂: space group P-3m1, 3 atoms in the primitive cell, 23.39 Å³ per atom, 8.35 g/cm³", "Neighbours: Pt has 6 Se at 2.51 Å [PtSe₆ octahedron, angles 85 to 95°]. Se has 3 Pt at 2.51 Å. The shortest Pt–Pt distance is 3.70 Å.", "The strongest bonds, judged by their lengths, form layers, and the shortest contact between those is Se–Se at 3.93 Å.", "Formation energy: −0.492 eV per atom, from fcc Pt (space group Fm-3m, ferromagnetic in the lowest state that our search found in r²SCANh, unlike the real metal) and trigonal Se (space group P3_121).", "Magnetism: no moments. No lower state with moments came from a search in r²SCAN, or from a start with high spins in r²SCANh.", "r²SCAN had relaxed the crystal to 23.26 Å³ per atom.", "Band gap (r²SCANh): 1.07 eV, indirect, from a point near k = (0, 0.14, 0.09) to a point near k = (0, 0.26, 0.33). The least direct gap is 1.39 eV, at a point near k = (0, 0.24, 0.26). On this structure r²SCAN's gap is 0.67 eV, and its least direct gap is 0.96 eV. Here k is in the reciprocal axes of the conventional cell."]}, "run_times": {"this_calculation": ["r²SCAN single point, 4 runs (3 atoms): from 2 s (144 k-points) to 4 s (800 k-points) on 4 vCPUs (AMD EPYC), summing to 13 s.", "r²SCAN relaxation, 3 runs (3 atoms): from 5 s (288 k-points, 2 steps) to 23 s (288 k-points, 10 steps) on 4 vCPUs (AMD EPYC), summing to 43 s.", "r²SCANh single point, 6 runs (3 atoms): from 7 s (144 k-points) to 54 s (144 k-points, spin-polarised) on 16 vCPUs, summing to 1.7 min.", "PBEsol+U single point (3 atoms, 36 k-points, spin-polarised): 2 s on 4 vCPUs (AMD EPYC).", "r²SCANh relaxation (3 atoms, 144 k-points, 8 steps): 47 s on 16 vCPUs (AMD EPYC).", "r²SCAN single point with band energies, 3 runs (3 atoms, 450 k-points): from 3 s (bands at 26 k-points) to 6 s (bands at 204 k-points) on 4 vCPUs (AMD EPYC), summing to 13 s.", "r²SCANh single point with band energies (3 atoms, 243 k-points, bands at 4 k-points): 19 s on 16 vCPUs (AMD EPYC).", "Together these used 49 vCPU-minutes."]}}